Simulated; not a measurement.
{"series": "Ions by the loss of Et from AlEtX2, in the gas", "what_changes": "the ligand X", "about": "These values are gathered from the members' own records, and the series may have further members that aren't given here. A pair of members is compared in the methods that have both. The methods disagree on it if two put it in opposite orders, each by more than any stated margin, and it's otherwise too close to tell if one is within that margin. Signs are counted likewise. A percentage is null where the mean size is within the margin. Agreement between methods doesn't show that they're right.", "quantities": [{"quantity": "the threshold at 0 K of dissociative attachment, with the electron on what is lost, in eV", "methods_and_checks": ["A threshold is the least energy that an electron has to bring for the parts at rest, with no barrier or resonance calculated, and a negative one means that the step gives out energy. Single points in PySCF, in a triple-zeta basis with diffuse functions (quadruple zeta for CCSD(T)), on ωB97X-D3(BJ) structures, with a shared spin–orbit shift and, unless the value is vertical, zero-point energy. A member may never have been made. Each ion has the lowest form that any start reached. Other isomers weren't searched for, and may lie lower. Thresholds of attachment aren't checked against measurements."], "members": [{"member": "e⁻ + AlH2Et → AlH2 + C2H5⁻ (X = H)", "ωB97M-V": 3.57, "PBE0-D3(BJ)": 3.46, "r²SCAN-D4": 3.37, "B2GP-PLYP-D3(BJ)": 3.52, "CCSD(T)": 3.48}, {"member": "e⁻ + AlMe2Et → AlMe2 + C2H5⁻ (X = Me)", "ωB97M-V": 3.61, "PBE0-D3(BJ)": 3.49, "r²SCAN-D4": 3.41, "B2GP-PLYP-D3(BJ)": 3.54, "CCSD(T)": 3.53}, {"member": "e⁻ + AlEtCl2 → AlCl2 + C2H5⁻ (X = Cl)", "ωB97M-V": 3.66, "PBE0-D3(BJ)": 3.56, "r²SCAN-D4": 3.46, "B2GP-PLYP-D3(BJ)": 3.61, "CCSD(T)": 3.58}], "agreement": {"margin": 0.05, "all methods": {"on_each_member's_sign": {"agree": 3, "disagree": 0}, "on_each_pair's_order": {"agree": 1, "disagree": 0, "too_close_to_tell": 2}}, "PBE0-D3(BJ) against ωB97M-V": {"on_each_member's_sign": {"agree": 3, "disagree": 0}, "on_each_pair's_order": {"agree": 1, "disagree": 0, "too_close_to_tell": 2}, "mean_difference": -0.11, "mean_absolute_difference_as_percent_of_the_mean_size": 3.0, "mean_absolute_difference_in_changes_between_members_as_percent_of_their_mean_size": 22.2}, "r²SCAN-D4 against ωB97M-V": {"on_each_member's_sign": {"agree": 3, "disagree": 0}, "on_each_pair's_order": {"agree": 1, "disagree": 0, "too_close_to_tell": 2}, "mean_difference": -0.2, "mean_absolute_difference_as_percent_of_the_mean_size": 5.5, "mean_absolute_difference_in_changes_between_members_as_percent_of_their_mean_size": 0.0}, "B2GP-PLYP-D3(BJ) against ωB97M-V": {"on_each_member's_sign": {"agree": 3, "disagree": 0}, "on_each_pair's_order": {"agree": 1, "disagree": 0, "too_close_to_tell": 2}, "mean_difference": -0.0567, "mean_absolute_difference_as_percent_of_the_mean_size": 1.6, "mean_absolute_difference_in_changes_between_members_as_percent_of_their_mean_size": 22.2}, "CCSD(T) against ωB97M-V": {"on_each_member's_sign": {"agree": 3, "disagree": 0}, "on_each_pair's_order": {"agree": 1, "disagree": 0, "too_close_to_tell": 2}, "mean_difference": -0.0833, "mean_absolute_difference_as_percent_of_the_mean_size": 2.3, "mean_absolute_difference_in_changes_between_members_as_percent_of_their_mean_size": 11.1}}}, {"quantity": "the threshold at 0 K of dissociative ionisation, in eV", "methods_and_checks": ["A threshold is the least energy that an electron has to bring for the parts at rest, with no barrier or resonance calculated, and a negative one means that the step gives out energy. Single points in PySCF, in a triple-zeta basis with diffuse functions (quadruple zeta for CCSD(T)), on ωB97X-D3(BJ) structures, with a shared spin–orbit shift and, unless the value is vertical, zero-point energy. A member may never have been made. Each ion has the lowest form that any start reached. Other isomers weren't searched for, and may lie lower. The check that follows covers only the members that are marked as within it. On 16 measured thresholds of dissociative ionisation (of halomethanes, three hydrides and three carbonyls), ωB97M-V is off by a mean of 0.25 eV (2.1%), which passes the limit of 3% that was set beforehand, as do its trends."], "members": [{"member": "e⁻ + AlH2Et → AlH2⁺ + C2H5 + 2 e⁻ (X = H)", "ωB97M-V": 10.29, "PBE0-D3(BJ)": 10.29, "r²SCAN-D4": 10.22, "B2GP-PLYP-D3(BJ)": 10.24, "CCSD(T)": 10.35}, {"member": "e⁻ + AlMe2Et → AlMe2⁺ + C2H5 + 2 e⁻ (X = Me)", "ωB97M-V": 9.36, "PBE0-D3(BJ)": 9.3, "r²SCAN-D4": 9.23, "B2GP-PLYP-D3(BJ)": 9.3, "CCSD(T)": 9.47}, {"member": "e⁻ + AlEtCl2 → AlCl2⁺ + C2H5 + 2 e⁻ (X = Cl)", "ωB97M-V": 11.15, "PBE0-D3(BJ)": 11.11, "r²SCAN-D4": 10.98, "B2GP-PLYP-D3(BJ)": 11.09, "CCSD(T)": 11.18}], "agreement": {"margin": 0.05, "all methods": {"on_each_member's_sign": {"agree": 3, "disagree": 0}, "on_each_pair's_order": {"agree": 3, "disagree": 0}}, "PBE0-D3(BJ) against ωB97M-V": {"on_each_member's_sign": {"agree": 3, "disagree": 0}, "on_each_pair's_order": {"agree": 3, "disagree": 0}, "mean_difference": -0.0333, "mean_absolute_difference_as_percent_of_the_mean_size": 0.3, "mean_absolute_difference_in_changes_between_members_as_percent_of_their_mean_size": 3.4}, "r²SCAN-D4 against ωB97M-V": {"on_each_member's_sign": {"agree": 3, "disagree": 0}, "on_each_pair's_order": {"agree": 3, "disagree": 0}, "mean_difference": -0.123, "mean_absolute_difference_as_percent_of_the_mean_size": 1.2, "mean_absolute_difference_in_changes_between_members_as_percent_of_their_mean_size": 5.6}, "B2GP-PLYP-D3(BJ) against ωB97M-V": {"on_each_member's_sign": {"agree": 3, "disagree": 0}, "on_each_pair's_order": {"agree": 3, "disagree": 0}, "mean_difference": -0.0567, "mean_absolute_difference_as_percent_of_the_mean_size": 0.6, "mean_absolute_difference_in_changes_between_members_as_percent_of_their_mean_size": 0.6}, "CCSD(T) against ωB97M-V": {"on_each_member's_sign": {"agree": 3, "disagree": 0}, "on_each_pair's_order": {"agree": 3, "disagree": 0}, "mean_difference": 0.0667, "mean_absolute_difference_as_percent_of_the_mean_size": 0.6, "mean_absolute_difference_in_changes_between_members_as_percent_of_their_mean_size": 4.5}}}, {"quantity": "the threshold at 0 K of dissociative attachment, with the electron on what remains, in eV", "methods_and_checks": ["A threshold is the least energy that an electron has to bring for the parts at rest, with no barrier or resonance calculated, and a negative one means that the step gives out energy. Single points in PySCF, in a triple-zeta basis with diffuse functions (quadruple zeta for CCSD(T)), on ωB97X-D3(BJ) structures, with a shared spin–orbit shift and, unless the value is vertical, zero-point energy. A member may never have been made. Each ion has the lowest form that any start reached. Other isomers weren't searched for, and may lie lower. Thresholds of attachment aren't checked against measurements."], "members": [{"member": "e⁻ + AlH2Et → AlH2⁻ + C2H5 (X = H)", "ωB97M-V": 2.21, "PBE0-D3(BJ)": 2.08, "r²SCAN-D4": 2.0, "B2GP-PLYP-D3(BJ)": 2.26, "CCSD(T)": 2.14}, {"member": "e⁻ + AlMe2Et → AlMe2⁻ + C2H5 (X = Me)", "ωB97M-V": 2.44, "PBE0-D3(BJ)": 2.33, "r²SCAN-D4": 2.25, "B2GP-PLYP-D3(BJ)": 2.4, "CCSD(T)": 2.32}, {"member": "e⁻ + AlEtCl2 → AlCl2⁻ + C2H5 (X = Cl)", "ωB97M-V": 0.99, "PBE0-D3(BJ)": 0.95, "r²SCAN-D4": 0.94, "B2GP-PLYP-D3(BJ)": 1.03, "CCSD(T)": 1.01}], "agreement": {"margin": 0.05, "all methods": {"on_each_member's_sign": {"agree": 3, "disagree": 0}, "on_each_pair's_order": {"agree": 3, "disagree": 0}}, "PBE0-D3(BJ) against ωB97M-V": {"on_each_member's_sign": {"agree": 3, "disagree": 0}, "on_each_pair's_order": {"agree": 3, "disagree": 0}, "mean_difference": -0.0933, "mean_absolute_difference_as_percent_of_the_mean_size": 5.0, "mean_absolute_difference_in_changes_between_members_as_percent_of_their_mean_size": 6.2}, "r²SCAN-D4 against ωB97M-V": {"on_each_member's_sign": {"agree": 3, "disagree": 0}, "on_each_pair's_order": {"agree": 3, "disagree": 0}, "mean_difference": -0.15, "mean_absolute_difference_as_percent_of_the_mean_size": 8.0, "mean_absolute_difference_in_changes_between_members_as_percent_of_their_mean_size": 11.0}, "B2GP-PLYP-D3(BJ) against ωB97M-V": {"on_each_member's_sign": {"agree": 3, "disagree": 0}, "on_each_pair's_order": {"agree": 3, "disagree": 0}, "mean_difference": 0.0167, "mean_absolute_difference_as_percent_of_the_mean_size": 2.3, "mean_absolute_difference_in_changes_between_members_as_percent_of_their_mean_size": 6.2}, "CCSD(T) against ωB97M-V": {"on_each_member's_sign": {"agree": 3, "disagree": 0}, "on_each_pair's_order": {"agree": 3, "disagree": 0}, "mean_difference": -0.0567, "mean_absolute_difference_as_percent_of_the_mean_size": 3.7, "mean_absolute_difference_in_changes_between_members_as_percent_of_their_mean_size": 9.7}}}]}